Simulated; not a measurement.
{"step": "CH2CCH2* → CH2CCH* + H*", "face": "θ-CuAl₂(001)", "about": "Part of a network of reactions for the thermal atomic layer deposition of CuAl2 on itself. The slab was cut from the crystal at rev-vdW-DF2's lattice (a = 6.044, c = 4.870 Å), and is 7.1 Å thick, with its lowest 55% of atoms held and Al outermost. In rev-vdW-DF2 it had the lowest surface energy of 29 endings of 9 low-index faces that aren't polar, each in its smallest cell, at chemical potentials midway between those of the film's equilibria with its two neighbouring solids. In rev-vdW-DF2's tests of this slab with Cl, CO and an adatom, a finer k-mesh than the energies' moved an energy of adsorption by up to 0.07 eV (5.8%), a wider cell (where the site was the same) by 0.02 eV (1.8%), and more held layers by 0.10 eV (8.0%), where the percentages are of those energies' mean size. The film is taken to be this form of the crystal, though it may grow in another, or be amorphous.", "method": "Plane-wave PAW DFT in our DFT code. rev-vdW-DF2 made the structures and vibrations, from starts that learned potentials proposed, and r²SCAN+rVV10, optB88-vdW and RPBE are single points on those structures. optB88-vdW is close kin to rev-vdW-DF2, so their agreement shows little, and RPBE has no dispersion, so it binds large fragments too weakly. A star marks what is adsorbed. Each fragment is alone in its cell on a clean face, where a film that grows is crowded and rough. Energies are electronic, with no zero-point energy unless they say so. The slab is Al64Cu24, with its lowest 48 atoms held, in a cell of 1.46 nm² by 22.5 Å, with a dipole correction. Its k-mesh is 3×3 for structures and 3×3 for energies, which are extrapolated from a Gaussian smearing of 0.2 eV. Each energy had a search for lower electronic states. rev-vdW-DF2's also tested for a magnet, and the other methods have spin only where it found one. Wavenumbers are with the slab held still, so by the reduced mass the stretch of a bond to one of its atoms is too low, by up to about half where that atom is much the lighter. Reactants and products are each at their lowest found, and apart, from runs that aren't among those timed here. Free molecules and solids were relaxed in rev-vdW-DF2 too, in cells and meshes of their own, and each method has one cutoff for them and the slab. Atoms count as bonded within 1.22 times the sum of their covalent radii plus 0.1 Å, and hollows of different stacking aren't told apart.", "search": "The learned potential PET-MAD began 18 scans and 40 guesses with the bonds half made, and refined the lowest, which it also tried at 24 other places. Another learned potential climbed from 32 copies of the lowest tops. DFT tried 4 of the lowest paths, and a lower one may exist. Moves between sites and conformers are taken to be faster than the step. One calculator jumped between all these structures, which is the likely cause of any warning on its trajectory's energy.", "known_errors": ["Against 15 barriers of small molecules on Ru, Rh, Ir and NiAl, derived from measurements (three are those of functionals that match molecular beams, one of them RPBE), the mean absolute error was 0.41 eV (46% of the mean size) in rev-vdW-DF2, 0.50 (55%) in r²SCAN+rVV10, 0.35 (39%) in optB88-vdW and 0.16 (18%) in RPBE. On average rev-vdW-DF2 put the 7 from the gas 0.56 eV (77%) too low, the 5 splittings on the surface 0.29 eV (31%) too low and the 3 recombinations 0.28 eV (22%) too high. In rev-vdW-DF2, 29 differences between them of over 0.2 eV (0.87 on average) were 58% off, and 86% had the right sign. So rev-vdW-DF2 missed our pass mark (0.2 eV and 25%, with differences under 50% off and 85% right in sign). RPBE met it. Trends between faces are barely tested. No measured case had a halogen, a precursor or a large ligand, or was on Mo or a silicide.", "A random 162 steps were searched again on PET-MAD alone, about three times as hard and from another seed. In rev-vdW-DF2 its top was over 0.1 eV lower (about 14% of a typical barrier) in 24, and that much higher in 11. Only 10 of the lower ones were converged saddles that lead to the products, and those were at most 0.5 eV lower.", "As a test of the program alone, VASP made r²SCAN+rVV10 single points on the same structures for 1099 steps of smaller fragments without spin. Its barriers differed from our DFT code's by a mean 0.004 eV (0.6% of their mean size), and by at most 0.03."], "outcome": "The top is a saddle that was converged on DFT's forces, with a negative curvature along its mode. DFT relaxations from its two sides gave the structures before and after it. Those could stop at 0.05 eV/Å, so either may be a shelf and no true minimum.", "top_above_the_reactants_eV": {"rev-vdW-DF2": 1.35, "r²SCAN+rVV10": 1.56, "optB88-vdW": 1.29, "RPBE": 1.38, "range": "0.27 eV, 19% of their mean size (0.27 eV without RPBE)"}, "top_above_the_free_molecule_eV": {"rev-vdW-DF2": -0.8, "r²SCAN+rVV10": -0.87, "optB88-vdW": -0.91, "RPBE": -0.05, "range": "0.86 eV, 131% of their mean size (0.11 eV without RPBE)", "signs": "agree"}, "reaction_energy_eV": {"rev-vdW-DF2": 0.28, "r²SCAN+rVV10": 0.46, "optB88-vdW": 0.18, "RPBE": 0.3, "range": "0.28 eV, 92% of their mean size (0.28 eV without RPBE)", "signs": "agree"}, "rates": {"about": "By transition-state theory, at kT/h over the highest in free energy of the top and the two sides, with no tunnelling, diffusion or count of equivalent paths. Where two fragments meet, a constant is per site, and is to be multiplied by both coverages. The adsorbate's atoms vibrate harmonically on a rigid slab, with imaginary modes and those under 50 cm⁻¹ raised to that, which understates the entropy of what is loosely bound.", "°C": [200, 300, 400], "forward": {"rev-vdW-DF2_zero_point_change_to_the_top_eV": -0.19, "rev-vdW-DF2_prefactor_over_the_top_at_300_°C_per_s": "7.4e+12", "log10_rate_constant_per_s": {"rev-vdW-DF2": [0.4, 2.6, 4.2], "r²SCAN+rVV10": [-1.8, 0.8, 2.6], "optB88-vdW": [1.1, 3.2, 4.7], "RPBE": [0.1, 2.4, 4.0], "range": [2.9, 2.4, 2.1], "range_without_RPBE": [2.9, 2.4, 2.1]}}, "backward": {"rev-vdW-DF2_zero_point_change_to_the_top_eV": -0.04, "rev-vdW-DF2_prefactor_over_the_top_at_300_°C_per_s": "8.0e+12", "log10_rate_constant_per_s": {"rev-vdW-DF2": [1.9, 3.8, 5.2], "r²SCAN+rVV10": [1.6, 3.6, 5.0], "optB88-vdW": [1.5, 3.5, 5.0], "RPBE": [1.8, 3.7, 5.1], "range": [0.4, 0.3, 0.2], "range_without_RPBE": [0.4, 0.3, 0.2]}}, "from_the_gas": {"about": "Of an ideal gas that is trapped at every collision, and then either leaves or takes this step, on 15 sites a nm².", "collisions_per_site_and_s_at_10_Pa": [13000.0, 12000.0, 11000.0], "log10_chance_per_collision": {"rev-vdW-DF2": [0.0, 0.0, 0.0], "r²SCAN+rVV10": [0.0, 0.0, 0.0], "optB88-vdW": [0.0, 0.0, 0.0], "RPBE": [-3.1, -3.3, -3.4], "range": [3.1, 3.3, 3.4], "range_without_RPBE": [0.0, 0.0, 0.0]}}}, "in_rev-vdW-DF2": {"apart": {"CH2CCH2*": "C to 1 Al (×3)", "CH2CCH*": "C to 2 Al; C to 1 Al (×2)", "H*": "H to 1 Al"}, "along_the_path": {"before": {"eV_against_the_top_on_the_structures_mesh": -1.15, "parting_C5–H6_Å": 1.1, "bonded": "C to 1 Al (×3)"}, "top": {"eV_against_the_top_on_the_structures_mesh": 0.0, "parting_C5–H6_Å": 1.62, "bonded": "C to 1 Al (×2); C to 2 Al; H to 1 Al"}, "after": {"eV_against_the_top_on_the_structures_mesh": -0.44, "parting_C5–H6_Å": 2.79, "bonded": "C to 1 Al (×2); C to 2 Al; H to 1 Al"}}, "at_the_top": {"bonds_to_the_slab_Å": {"C1–Al(s)": [2.08], "C4–Al(s)": [2.03, 2.28], "C5–Al(s)": [1.96], "H6–Al(s)": [1.75]}, "own_bonds_Å": {"C1–H2": 1.1, "C1–H3": 1.1, "C1–C4": 1.45, "C4–C5": 1.42, "C5–H7": 1.1}, "bader_charge_e": -2.48, "bader_charges_e": {"C1": -0.51, "H2": 0.01, "H3": 0.02, "C4": -0.84, "C5": -0.71, "H6": -0.48, "H7": 0.03}, "work_function_eV": {"clean": 4.06, "with_it": 4.09}, "largest_move_of_a_slab_atom_Å": 0.79, "wavenumbers_cm-1": "934i 189 212 267 359 385 404 597 644 691 763 829 957 1047 1132 1200 1323 1399 2947 2965 3044", "structure_Å": "C1 0.00 0.00 2.39; H2 1.08 -0.12 2.56; H3 -0.52 0.56 3.18; C4 -0.72 -1.08 1.72; C5 -2.13 -1.18 1.85; H6 -2.72 0.29 1.53; H7 -2.56 -1.01 2.86; Al(s) -0.16 0.72 0.44; Al(s) 0.16 -2.31 0.36; Al(s) -3.02 -2.05 0.34; Al(s) -3.47 1.28 0.29"}}, "notes": ["No barrier was sought between the gas and its adsorbed state."], "notes_on_the_results": {"doubts": ["The top moves an atom of the slab by 0.79 Å, so it doesn't simply lie on the face as that was cut."]}, "run_times": ["a search for a fragment's poses with the learned potential PET-MAD (95 atoms): 371 s on 16 vCPUs (AMD EPYC).", "a search for a step's saddles with the learned potential PET-MAD (95 atoms): 709 s on 16 vCPUs (AMD EPYC).", "rev-vdW-DF2 search for a saddle and its ends in our DFT code, with the learned potential PET-MAD choosing the steps, 2 runs (95 atoms): 1,227 to 1,315 s each on 16 vCPUs (AMD EPYC, Intel Xeon).", "rev-vdW-DF2 relaxation of a slab in our DFT code (88 atoms): 45 s on 16 vCPUs (AMD EPYC).", "rev-vdW-DF2 single point on a slab in our DFT code, with a search for lower electronic states, 3 runs (88 to 95 atoms): 23 to 221 s each on 16 vCPUs (AMD EPYC).", "r²SCAN+rVV10 single point on a slab in our DFT code, with a search for lower electronic states, 2 runs (88 to 95 atoms): 96 to 133 s each on 16 vCPUs (AMD EPYC).", "optB88-vdW single point on a slab in our DFT code, with a search for lower electronic states, 2 runs (88 to 95 atoms): 29 to 40 s each on 16 vCPUs (AMD EPYC).", "RPBE single point on a slab in our DFT code, with a search for lower electronic states, 2 runs (88 to 95 atoms): 28 to 53 s each on 16 vCPUs (AMD EPYC).", "searches for saddles and their ends with a learned potential, and not DFT (95 atoms): 16 s on one shared H100.", "rev-vdW-DF2 force constants of an adsorbate by finite differences in our DFT code, 2 runs (95 atoms): 455 to 485 s each on 16 vCPUs (AMD EPYC)."]}